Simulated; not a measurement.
{"formula": "Sr2YCu2AlO7", "space_group": "Ima2", "property": "phonon spectrum", "method": {"name": "harmonic phonons by finite displacements in r²SCAN", "program": "The DFT code for the forces and phonopy 4.13 for the interpolation, with our own scripts for the force constants and sums", "known_error": "In our tests of r²SCAN on magnetic insulators, mostly with a U, the highest optical frequency at Γ, without any longitudinal shift, was typically 1% from the measured one and at worst 35% (17 crystals), and the entropy, which lacks the spins' part, up to 22% too low (4)."}, "notes": ["The force constants are from frozen waves at 5 distinct wavevectors, on a superlattice that is at least 10 Å across.", "The LO–TO splitting is from Born charges and ε∞ found by perturbation theory with PBEsol+U, on the crystal as relaxed in PBEsol+U, with a U of 7 eV on Cu, so the longitudinal modes and the highest frequency are less sure than the rest.", "The optical frequencies at Γ are without the shift of the longitudinal modes.", "The sums over the modes are given whether or not the crystal survives to each temperature, and leave out anharmonicity, thermal expansion and the spins' part.", "An instability between the calculated wavevectors could be missed, as could a weak one to a uniform strain.", "The Debye temperature is that of a Debye spectrum with the same mean frequency, and can lie far from the usual one, which rests on the sound waves.", "The dispersion's lines are in the reciprocal axes of the conventional cell, and run from Γ up to the wave that doubles the primitive cell. A point with * is interpolated, which is least sure for the lowest branches, and can make a real mode imaginary. At ζ = 0 the longitudinal modes have their shift for that direction.", "Wavevectors q are in the reciprocal axes of the conventional cell. After ≡ comes the shortest equivalent one.", "The remaining notes are on the crystal's structure and ground state.", "A non-collinear magnetic order, of which none was calculated, may be lower.", "r²SCAN can choose the wrong magnetic order, or give one to a crystal that really has none."], "caution": "The crystal's structure or ground state is in some doubt; see the notes after the results.", "values": {"has_imaginary_modes": false, "highest_frequency_cm-1": 868, "optical_frequencies_at_gamma_cm-1": [76, 81, 84, 85, 90, 115, 117, 121, 121, 124, 130, 130, 138, 138, 142, 146, 150, 155, 165, 167, 167, 174, 177, 181, 182, 184, 189, 193, 204, 208, 215, 229, 240, 240, 245, 247, 271, 301, 306, 308, 309, 309, 322, 329, 330, 333, 334, 353, 361, 370, 377, 379, 416, 418, 433, 438, 447, 449, 453, 478, 512, 513, 579, 596, 599, 601, 601, 618, 623, 673, 730, 748, 775, 781, 812], "highest_longitudinal_frequency_at_gamma_cm-1": 863, "frequencies_at_zone_boundary_cm-1": {"q = (1/2, 1/2, 0)": [38, 75, 87, 96, 96, 103, 104, 109, 112, 117, 118, 126, 129, 129, 132, 135, 142, 155, 160, 164, 166, 172, 175, 181, 182, 184, 185, 190, 207, 209, 213, 222, 227, 233, 237, 244, 244, 250, 251, 266, 271, 274, 285, 288, 302, 307, 313, 318, 329, 336, 346, 364, 367, 380, 406, 414, 421, 432, 449, 475, 478, 482, 496, 497, 522, 522, 523, 590, 620, 622, 636, 638, 688, 735, 749, 777, 792, 797], "q = (0, 0, 1) ≡ (1, 0, 0)": [41, 44, 48, 50, 69, 79, 93, 96, 100, 117, 117, 123, 126, 131, 137, 138, 138, 144, 146, 150, 153, 163, 164, 167, 168, 174, 178, 182, 190, 191, 202, 204, 212, 216, 230, 232, 244, 263, 272, 298, 302, 304, 307, 311, 311, 324, 329, 330, 333, 335, 353, 364, 370, 379, 414, 418, 438, 439, 440, 446, 447, 453, 478, 512, 517, 579, 596, 600, 601, 601, 619, 621, 674, 730, 748, 775, 781, 868], "q = (0, 1/2, 1/2)": [72, 74, 78, 84, 88, 96, 105, 109, 110, 112, 125, 127, 127, 135, 138, 141, 147, 149, 152, 156, 158, 169, 191, 192, 194, 196, 199, 204, 205, 209, 224, 227, 250, 252, 264, 272, 276, 276, 277, 278, 284, 285, 321, 322, 324, 324, 325, 334, 340, 344, 352, 355, 358, 361, 368, 380, 382, 390, 450, 454, 488, 490, 545, 546, 554, 555, 569, 570, 587, 587, 594, 594, 701, 701, 780, 780, 789, 789], "q = (1/2, 0, 1/2)": [81, 81, 85, 85, 99, 99, 108, 108, 117, 117, 124, 124, 137, 137, 140, 140, 149, 149, 165, 165, 175, 175, 178, 178, 188, 188, 192, 192, 215, 215, 220, 220, 232, 232, 244, 244, 251, 251, 255, 255, 277, 277, 308, 308, 311, 311, 324, 324, 335, 335, 347, 347, 367, 367, 395, 395, 415, 415, 463, 463, 480, 480, 506, 506, 512, 512, 556, 556, 619, 619, 630, 630, 692, 692, 785, 785, 795, 795]}, "dispersion_cm-1": {"(ζ, 0, 0)": {"ζ = 0": [0, 0, 0, 77, 81, 84, 85, 90, 115, 117, 121, 121, 124, 130, 130, 138, 138, 142, 146, 150, 155, 165, 167, 167, 174, 177, 181, 184, 189, 193, 197, 204, 208, 217, 229, 240, 245, 247, 268, 293, 301, 306, 308, 309, 319, 322, 329, 331, 333, 334, 353, 365, 370, 379, 416, 418, 433, 438, 447, 448, 449, 453, 478, 513, 516, 579, 596, 599, 601, 601, 618, 623, 673, 730, 748, 775, 781, 863], "ζ = 1/2*": [23, 24, 41, 66, 67, 81, 93, 96, 109, 117, 117, 121, 126, 130, 137, 138, 138, 143, 145, 149, 154, 165, 167, 167, 169, 175, 179, 183, 189, 192, 200, 204, 210, 216, 235, 235, 238, 258, 270, 295, 302, 305, 307, 309, 316, 323, 329, 331, 333, 335, 353, 364, 370, 379, 415, 418, 436, 437, 444, 447, 448, 453, 478, 513, 517, 579, 596, 599, 601, 601, 619, 622, 673, 730, 748, 775, 781, 865], "ζ = 1": [41, 44, 48, 50, 69, 79, 93, 96, 100, 117, 117, 123, 126, 131, 137, 138, 138, 144, 146, 150, 153, 163, 164, 167, 168, 174, 178, 182, 190, 191, 202, 204, 212, 216, 230, 232, 244, 263, 272, 298, 302, 304, 307, 311, 311, 324, 329, 330, 333, 335, 353, 364, 370, 379, 414, 418, 438, 439, 440, 446, 447, 453, 478, 512, 517, 579, 596, 600, 601, 601, 619, 621, 674, 730, 748, 775, 781, 868]}, "(0, ζ, 0)": {"ζ = 0": [0, 0, 0, 76, 81, 84, 85, 90, 115, 117, 121, 121, 124, 130, 130, 138, 138, 142, 146, 150, 155, 167, 167, 174, 174, 177, 181, 182, 184, 189, 193, 208, 215, 228, 229, 240, 240, 245, 248, 271, 301, 306, 308, 309, 309, 326, 329, 330, 334, 334, 361, 370, 377, 379, 402, 416, 418, 438, 439, 447, 449, 453, 478, 512, 513, 580, 596, 601, 601, 608, 623, 645, 697, 730, 748, 775, 787, 812], "ζ = 1/2*": [38, 75, 86, 96, 100, 104, 105, 105, 109, 116, 120, 127, 127, 130, 131, 138, 138, 157, 161, 163, 166, 172, 176, 180, 182, 184, 184, 190, 206, 208, 217, 224, 225, 233, 237, 242, 246, 250, 251, 266, 270, 274, 285, 288, 301, 307, 313, 318, 330, 335, 347, 360, 371, 379, 408, 410, 425, 430, 450, 475, 478, 482, 497, 497, 522, 522, 523, 590, 620, 622, 636, 638, 688, 735, 749, 777, 792, 797], "ζ = 1": [41, 44, 48, 50, 69, 79, 93, 96, 100, 117, 117, 123, 126, 131, 137, 138, 138, 144, 146, 150, 153, 163, 164, 167, 168, 174, 178, 182, 190, 191, 202, 204, 212, 216, 230, 232, 244, 263, 272, 298, 302, 304, 307, 311, 311, 324, 329, 330, 333, 335, 353, 364, 370, 379, 414, 418, 438, 439, 440, 446, 447, 453, 478, 512, 517, 579, 596, 600, 601, 601, 619, 621, 674, 730, 748, 775, 781, 868]}, "(0, 0, ζ)": {"ζ = 0": [0, 0, 0, 76, 83, 84, 85, 90, 117, 121, 121, 122, 124, 130, 132, 138, 142, 146, 146, 150, 155, 165, 167, 167, 174, 177, 182, 184, 189, 193, 204, 208, 208, 215, 229, 240, 241, 245, 247, 271, 302, 306, 308, 309, 310, 322, 329, 330, 333, 353, 361, 370, 372, 377, 379, 416, 432, 433, 438, 447, 449, 453, 484, 512, 513, 579, 596, 599, 601, 618, 623, 644, 673, 730, 767, 775, 781, 812], "ζ = 1/2*": [80, 81, 84, 88, 96, 105, 105, 108, 115, 122, 124, 126, 129, 139, 142, 142, 147, 153, 157, 170, 174, 175, 175, 182, 188, 188, 190, 193, 215, 216, 219, 220, 228, 235, 242, 245, 249, 253, 254, 256, 275, 280, 308, 308, 311, 311, 324, 325, 331, 339, 347, 348, 364, 371, 391, 400, 411, 417, 461, 467, 476, 482, 506, 507, 512, 513, 556, 557, 619, 619, 630, 630, 692, 692, 784, 786, 795, 795], "ζ = 1": [41, 44, 48, 50, 69, 79, 93, 96, 100, 117, 117, 123, 126, 131, 137, 138, 138, 144, 146, 150, 153, 163, 164, 167, 168, 174, 178, 182, 190, 191, 202, 204, 212, 216, 230, 232, 244, 263, 272, 298, 302, 304, 307, 311, 311, 324, 329, 330, 333, 335, 353, 364, 370, 379, 414, 418, 438, 439, 440, 446, 447, 453, 478, 512, 517, 579, 596, 600, 601, 601, 619, 621, 674, 730, 748, 775, 781, 868]}}, "density_of_states": {"bin_width_cm-1": 50, "percent_of_modes": [1, 7, 15, 14, 10, 8, 11, 6, 5, 5, 3, 4, 4, 1, 1, 5, 0, 0]}, "mean_frequency_cm-1": 319, "mean_frequency_by_element_cm-1": {"Sr": 136, "Y": 171, "Cu": 224, "Al": 477, "O": 397}, "debye_temperature_of_the_mean_frequency_K": 612, "widest_gap_cm-1": 27, "branch_groups": [{"branches": 72, "range_cm-1": [0, 646], "kinetic_energy_percent": {"O": 53, "Cu": 17, "Sr": 17}}, {"branches": 2, "range_cm-1": [673, 735], "kinetic_energy_percent": {"O": 74, "Al": 26}}, {"branches": 4, "range_cm-1": [748, 868], "kinetic_energy_percent": {"O": 67, "Al": 32}}], "zero_point_energy_meV_per_atom": 59.3, "vibrational_free_energy_meV_per_atom": {"50 K": 59, "100 K": 57, "200 K": 47, "298 K": 28, "600 K": -68, "1000 K": -250}, "vibrational_entropy_J_per_K_mol_atoms": {"50 K": 1.5, "100 K": 5.8, "200 K": 14.8, "298 K": 22.1, "600 K": 37.5, "1000 K": 49.7}, "isochoric_heat_capacity_J_per_K_mol_atoms": {"50 K": 3.5, "100 K": 9.4, "200 K": 16.5, "298 K": 20.0, "600 K": 23.4, "1000 K": 24.4}, "isochoric_specific_heat_at_298_K_J_per_g_K": 0.49, "mean_on_site_force_constant_N_per_m": {"Sr": 115, "Y": 175, "Cu": 238, "Al": 446, "O": 181}, "rms_displacement_along_one_axis_at_298_K_Å": {"Sr": 0.087, "Y": 0.069, "Cu": 0.073, "Al": 0.07, "O": 0.09}, "rms_displacement_along_one_axis_at_0_K_Å": {"Sr": 0.041, "Y": 0.036, "Cu": 0.039, "Al": 0.044, "O": 0.059}, "rms_displacement_by_axis_at_298_K_Å": {"Sr": {"a": 0.077, "b": 0.091, "c": 0.092}, "Y": {"a": 0.071, "b": 0.069, "c": 0.067}, "Cu": {"a": 0.096, "b": 0.059, "c": 0.058}, "Al": {"a": 0.068, "b": 0.072, "c": 0.071}, "O": {"a": 0.095, "b": 0.089, "c": 0.087}}}, "structure": {"cell": {"a": 22.528, "b": 5.487, "c": 5.359}, "sites": [["Sr", "8c", 0.1528, 0.0173, 0], ["Y", "4a", 0, 0, 0.0027], ["Cu", "8c", 0.0729, -0.0006, 0.5035], ["Al", "4b", 0.25, 0.5742, 0.9665], ["O", "4b", 0.25, 0.6476, 0.6407], ["O", "8c", 0.0626, 0.2451, 0.249], ["O", "8c", 0.0659, 0.7459, 0.2578], ["O", "8c", 0.1799, 0.0514, 0.5239]], "relaxed_in": "r²SCAN", "starting_structure": "a calculated one from the Materials Project"}, "ground_state": {"method": "r²SCAN", "program": "dft", "energy_above_hull_meV_per_atom": 7, "magnetic_order": "antiferromagnetic"}, "notes_on_the_results": {"notes": ["The zone's boundary is listed only where a wave doubles the cell. The softest mode there has 66% of its kinetic energy on Sr and 25% on O, and moves the atoms mostly along b. O moves furthest.", "The forces are those of its calculated antiferromagnetic order at 0 K.", "The remaining notes are on the crystal's structure and ground state.", "Without a U, the gap in r²SCAN of a compound with moments on an open d shell can be several times too narrow."]}, "run_times": {"this_property": ["r²SCAN single point, 184 runs (spin-polarised): from 80 s (26 atoms, 200 k-points) to 9.3 min (52 atoms, 100 k-points) on 16 vCPUs, summing to 12 h.", "PBEsol+U single point, 2 runs (26 atoms, 25 k-points, spin-polarised): 28 to 45 s each on 4 vCPUs (Intel Xeon).", "PBEsol+U single point (26 atoms, 147 k-points, spin-polarised): 90 s on 16 vCPUs (Intel Xeon).", "PBEsol+U search for the lowest filling of the orbitals (26 atoms, 9 k-points, spin-polarised, light settings): 27 s on 4 vCPUs (Intel Xeon).", "PBEsol+U relaxation (26 atoms, 25 k-points, spin-polarised, 7 steps): 25 s on 16 vCPUs (Intel Xeon).", "PBEsol+U single point with band energies, 3 runs (26 atoms, 147 k-points, spin-polarised): from 71 s (bands at 15 k-points) to 1.9 min (bands at 46 k-points) on 16 vCPUs (Intel Xeon), summing to 4.9 min.", "PBEsol+U DFPT permittivity and Born charges with their ground state (26 atoms, 64 k-points, further k-points of its own for the field's response, spin-polarised): 4.7 min on 16 vCPUs (Intel Xeon).", "phonopy, phonon spectrum and thermal properties from given force constants (26 atoms): 31 s on 4 vCPUs (Intel Xeon).", "phonopy, phonon density of states from given force constants (26 atoms): 12 s on 4 vCPUs (Intel Xeon).", "phonopy, phonon dispersion from given force constants (26 atoms): 2 s on 4 vCPUs (Intel Xeon).", "Together these used 202 vCPU-hours."]}}